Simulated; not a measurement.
{"formula": "C12H8MnN2Se3Sn", "space_group": "P-1", "property": "altermagnetism and spin splitting", "method": {"name": "r²SCAN+rVV10", "program": "dft", "known_error": "Its classing of a given order agreed with a second analysis for all 137 antiferromagnets in our tests, so it is as sure as the calculated order and structure."}, "notes": ["These values belong to the calculated collinear order, which may well not be the real one, and another order would have others.", "The values leave out spin–orbit coupling.", "The remaining notes are on the crystal's structure and ground state.", "Without a U, the gap in r²SCAN+rVV10 of a compound with moments on an open d shell can be several times too narrow.", "r²SCAN+rVV10 can choose the wrong magnetic order, or give one to a crystal that really has none."], "values": {"is_altermagnet": false, "largest_spin_moment_within_a_sphere_μB": 4.1}, "structure": {"cell": {"a": 9.719, "b": 10.041, "c": 10.085, "alpha": 117.22, "beta": 112, "gamma": 96.56}, "sites": [["N", "2i", 0.0287, 0.1584, 0.4112], ["N", "2i", 0.1837, 0.3298, 0.7548], ["H", "2i", 0.0892, 0.1276, 0.9953], ["H", "2i", 0.1106, 0.7818, 0.1479], ["H", "2i", 0.1325, 0.8823, 0.8168], ["H", "2i", 0.2277, 0.5197, 0.9843], ["H", "2i", 0.3209, 0.8325, 0.4197], ["H", "2i", 0.4349, 0.4569, 0.1587], ["H", "2i", 0.4633, 0.9894, 0.7345], ["H", "2i", 0.5038, 0.2197, 1.0116], ["Mn", "2i", 0.0156, 0.3878, 0.5866], ["Sn", "2i", 0.3174, 0.5206, 0.458], ["C", "2i", 0.0216, 0.0621, 0.8576], ["C", "2i", 0.0472, 0.9255, 0.7581], ["C", "2i", 0.0888, 0.8879, 0.2218], ["C", "2i", 0.1369, 0.1092, 0.4905], ["C", "2i", 0.1729, 0.9746, 0.4005], ["C", "2i", 0.2198, 0.2008, 0.6728], ["C", "2i", 0.2601, 0.4171, 0.9235], ["C", "2i", 0.2934, 0.9342, 0.4923], ["C", "2i", 0.3363, 0.1558, 0.76], ["C", "2i", 0.372, 0.0212, 0.6655], ["C", "2i", 0.3757, 0.3806, 0.0208], ["C", "2i", 0.4136, 0.2496, 0.939], ["Se", "2i", 0.0949, 0.4828, 0.2047], ["Se", "2i", 0.2272, 0.6357, 0.6779], ["Se", "2i", 0.4107, 0.2844, 0.4298]], "relaxed_in": "r²SCAN+rVV10", "starting_structure": "a measured one from the Crystallography Open Database"}, "ground_state": {"method": "r²SCAN+rVV10", "program": "dft", "energy_above_hull_meV_per_atom": 157, "magnetic_order": "antiferromagnetic"}, "notes_on_the_results": {"notes": ["In the calculated order, spins are opposed in all of the Mn–Mn pairs at 3.40 Å. The real crystal's pattern can be another.", "It isn't an altermagnet, since an inversion takes one spin's atoms to the other's, which makes the two spins' bands the same at every k-point. None of the orders that were searched is one."]}}